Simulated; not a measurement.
{"material": "HfB₂ on 3C-SiC(001)", "family": "contacts to silicon carbide", "design": {"semiconductor": "3C-SiC", "face": "(001)", "contact": "HfB2"}, "name": "HfB₂ on 3C-SiC(001)", "semiconductor": "3C-SiC", "semiconductor_face": "(001)", "contact": "HfB2", "contact_structure": "AlB₂ type", "contact_space_group": "P6/mmm", "spin": "none, so any magnetic order is left out", "terminating_element": null, "segregated_element": null, "method": "Periodic cells of alternating semiconductor and contact, each with two interfaces and its own orientation of the contact, which takes the strain. The learned potential PET-MAD chose each cell's endings and arrangement. Our DFT code then relaxed all but the semiconductor's middle in r²SCAN (PAW, 480 eV). A barrier joins r²SCAN's Fermi level to the bulk's HSE06 band edges through the electrostatic potential in that middle, with spin–orbit coupling in the valence edge. It and the interface energy are means of the cell's two interfaces. The interface energy is against the bulk semiconductor and the strained contact, whose strain energy is the learned potential's, at the chemical potentials given, which are in the middle of any range that is left free, and against the pure element for any added atoms. That with no reservoir has each cell at the potentials that favour it least, of those that the two crystals allow. A relaxation has settled once its forces are under 0.12 eV/Å and the next step promises under 0.03 eV, or once they are under 0.35 eV/Å and two steps have gained under 0.03 eV.", "check_against_measurements": {"summary": "This method failed its comparison with measurements on such contacts. Against 8 published barriers of cleanly laid or reacted contacts on bare 6H-SiC, it was 0.39 eV off (root mean square), and 0.18 eV too high on average. Seven more, on oxygen-covered 3C-SiC, were 0.71 eV too low. Over all 15, the difference between two contacts was 0.51 eV off, which is worse than the 0.41 eV of predicting none, and had the right sign in only 12 of 23 pairs that differ by 0.2 eV or more. Most compounds, and interface energies, are unchecked. The calculated gaps are 0.11 to 0.14 eV under the measured ones in Hara's thesis (Kyoto University). So these values are this method's, and aren't known to be a real contact's.", "properties": {}}, "notes": ["with one cell, the barrier is that of the arrangement found, and another search could give a different one", "every interface is clean and at 0 K; the search lets the outer 3 to 4 Å of each crystal mix, which for a reactive metal can take up most or all of the contact, as that may be only 11 Å thick", "the search is short and can miss the lowest arrangement, and the barriers have no image lowering or band bending", "the k-mesh is shifted to leave out the zone's centre, so states at a band's very edge aren't sampled; a negative barrier means that the Fermi level lies in the band, and its size is rough", "VASP supplied the band edges' small steps from the k-mesh to the true extrema, and the spin–orbit shift"], "electron_barrier_eV": 0.6, "hole_barrier_eV": 1.63, "hse06_band_gap_eV": 2.22, "interface_energy_J_per_m2": 2.91, "interface_energy_with_no_reservoir_J_per_m2": 3.11, "values_are": "means over the cells", "cells_without_a_result": 0, "barrier_standard_error_eV": 0.44, "barrier_standard_error_is": "from the difference between a cell's two interfaces", "chemical_potentials_against_the_elements_eV": {"Si": -0.36, "C": -0.36, "Hf": -1.6, "B": -0.8}, "cells": [{"contact_face": "(10-11)", "contact_strains_percent": [4.6, -1.8], "area_angstrom2": 56.9, "formula": "C50B48Hf24Si54", "electron_barrier_eV": 0.6, "hole_barrier_eV": 1.63, "interface_energy_J_per_m2": 2.91, "rough_electron_barriers_at_the_semiconductors_upper_and_lower_faces_from_the_field_in_its_middle_eV": [0.16, 1.04], "k_mesh": [4, 4, 1], "largest_force_eV_per_angstrom": 0.088, "relaxation_settled": true, "thickest_mixed_layer_angstrom": 0.0, "contact_atoms": 72, "contact_atoms_over_3.6_angstrom_from_the_semiconductors": 48, "structure_from_the_learned_potential": {"lattice_angstrom": [[6.157, 0.0, 0.0], [0.0, 9.236, 0.0], [1.943, -0.483, 32.723]], "species": ["B", "B", "B", "B", "Hf", "Hf", "Hf", "Hf", "B", "B", "B", "B", "B", "B", "B", "B", "Hf", "Hf", "Hf", "Hf", "B", "B", "B", "B", "C", "C", "Si", "Si", "Si", "Si", "Si", "Si", "C", "C", "C", "C", "C", "C", "Si", "Si", "Si", "Si", "Si", "Si", "C", "C", "C", "C", "C", "C", "Si", "Si", "Si", "Si", "Si", "Si", "C", "C", "C", "C", "C", "C", "Si", "Si", "Si", "Si", "Si", "Si", "C", "C", "C", "C", "C", "C", "Si", "Si", "Si", "Si", "Si", "Si", "C", "C", "C", "C", "C", "C", "Si", "Si", "Si", "Si", "Si", "Si", "C", "C", "C", "C", "C", "C", "Si", "Si", "Si", "Si", "Si", "Si", "C", "C", "C", "C", "C", "C", "Si", "Si", "Si", "Si", "Si", "Si", "C", "C", "C", "C", "C", "C", "Si", "Si", "Si", "Si", "Si", "Si", "B", "B", "B", "B", "Hf", "Hf", "Hf", "Hf", "B", "B", "B", "B", "B", "B", "B", "B", "Hf", "Hf", "Hf", "Hf", "B", "B", "B", "B", "B", "B", "B", "B", "Hf", "Hf", "Hf", "Hf", "B", "B", "B", "B", "B", "B", "B", "B", "Hf", "Hf", "Hf", "Hf", "B", "B", "B", "B"], "cartesian_positions_angstrom": [[6.156, 1.247, -13.136], [3.076, 1.247, -13.136], [4.616, 5.862, -13.08], [1.538, 5.863, -13.079], [1.537, 8.463, -12.808], [4.616, 8.464, -12.807], [6.156, 3.837, -12.702], [3.077, 3.836, -12.702], [4.616, 1.819, -12.437], [1.538, 1.822, -12.428], [6.155, 6.436, -12.369], [3.076, 6.436, -12.369], [3.078, 7.609, -11.01], [6.156, 7.609, -11.01], [4.617, 2.958, -10.992], [1.538, 2.966, -10.946], [3.076, 0.994, -10.693], [-0.001, 0.994, -10.693], [4.617, 5.59, -10.525], [1.538, 5.587, -10.519], [4.617, 8.176, -10.336], [1.539, 8.172, -10.334], [-0.001, 3.413, -10.214], [3.076, 3.414, -10.213], [1.539, 0.051, -9.204], [4.618, 0.058, -9.202], [3.071, 6.092, -8.218], [0.004, 6.092, -8.218], [5.805, 3.133, -8.181], [3.428, 3.133, -8.18], [3.078, 0.022, -8.101], [6.158, 0.023, -8.101], [3.079, 7.669, -7.114], [-0.001, 7.669, -7.114], [6.156, 1.574, -7.07], [3.08, 1.574, -7.07], [3.079, 4.618, -7.046], [6.155, 4.618, -7.048], [1.539, 1.58, -6.004], [4.618, 7.676, -6.01], [1.539, 7.677, -6.009], [1.538, 4.605, -5.997], [4.618, 1.553, -5.976], [4.618, 4.631, -5.97], [1.539, 3.084, -4.885], [1.539, 6.154, -4.902], [1.539, 0.003, -4.922], [4.617, 3.085, -4.883], [4.618, 6.167, -4.888], [4.618, -0.009, -4.91], [3.079, 0.0, -3.81], [3.079, 3.079, -3.81], [3.079, 6.157, -3.81], [6.157, 0.0, -3.81], [6.157, 3.079, -3.81], [6.157, 6.157, -3.81], [3.079, 1.539, -2.721], [3.079, 4.618, -2.721], [3.079, 7.696, -2.721], [6.157, 1.539, -2.721], [6.157, 4.618, -2.721], [6.157, 7.696, -2.721], [4.618, 7.696, -1.633], [4.618, 1.539, -1.633], [4.618, 4.618, -1.633], [1.539, 7.696, -1.633], [1.539, 1.539, -1.633], [1.539, 4.618, -1.633], [4.618, 0.0, -0.544], [4.618, 3.079, -0.544], [4.618, 6.157, -0.544], [1.539, 0.0, -0.544], [1.539, 3.079, -0.544], [1.539, 6.157, -0.544], [0.0, 6.157, 0.544], [0.0, 0.0, 0.544], [0.0, 3.079, 0.544], [3.079, 6.157, 0.544], [3.079, 0.0, 0.544], [3.079, 3.079, 0.544], [0.0, 7.696, 1.633], [0.0, 1.539, 1.633], [0.0, 4.618, 1.633], [3.079, 7.696, 1.633], [3.079, 1.539, 1.633], [3.079, 4.618, 1.633], [1.539, 4.618, 2.721], [1.539, 7.696, 2.721], [1.539, 1.539, 2.721], [4.618, 4.618, 2.721], [4.618, 7.696, 2.721], [4.618, 1.539, 2.721], [1.539, 6.157, 3.81], [1.539, 0.0, 3.81], [1.539, 3.079, 3.81], [4.618, 6.157, 3.81], [4.618, 0.0, 3.81], [4.618, 3.079, 3.81], [3.075, 3.089, 4.903], [3.082, 6.142, 4.899], [3.079, -0.0, 4.885], [6.154, 3.089, 4.903], [6.161, 6.141, 4.899], [6.158, -0.001, 4.885], [3.125, 7.684, 5.965], [0.046, 7.684, 5.965], [3.04, 1.545, 5.972], [6.118, 1.545, 5.972], [6.149, 4.619, 6.046], [3.071, 4.619, 6.045], [4.676, 7.694, 7.031], [1.597, 7.694, 7.031], [4.569, 1.54, 7.048], [1.49, 1.54, 7.048], [4.608, 4.609, 7.157], [1.53, 4.609, 7.156], [1.59, 9.218, 8.094], [4.668, 9.218, 8.095], [4.442, 3.039, 8.219], [1.363, 3.039, 8.218], [4.743, 6.207, 8.214], [1.664, 6.207, 8.214], [3.141, 0.004, 9.153], [0.062, 0.004, 9.153], [0.162, 6.434, 9.287], [3.24, 6.434, 9.287], [5.925, 2.761, 9.326], [2.846, 2.761, 9.326], [3.36, 7.895, 10.843], [0.282, 7.895, 10.843], [5.112, 3.119, 11.19], [2.034, 3.119, 11.19], [5.002, 5.639, 11.472], [1.923, 5.639, 11.472], [0.38, 1.122, 11.501], [3.458, 1.122, 11.501], [1.858, 8.306, 11.692], [4.936, 8.306, 11.692], [0.474, 3.687, 11.812], [3.552, 3.687, 11.812], [1.918, 0.216, 13.194], [4.997, 0.216, 13.194], [3.497, 4.844, 13.238], [0.419, 4.844, 13.238], [0.372, 7.451, 13.507], [3.45, 7.451, 13.507], [1.971, 2.827, 13.599], [5.05, 2.827, 13.599], [1.946, 5.419, 13.93], [0.391, 0.787, 13.923], [3.47, 0.787, 13.923], [5.024, 5.419, 13.93], [1.939, 6.573, 15.331], [5.017, 6.573, 15.331], [3.483, 1.94, 15.36], [0.404, 1.94, 15.36], [5.014, -0.079, 15.68], [1.936, -0.079, 15.68], [0.407, 4.541, 15.72], [3.486, 4.541, 15.72], [3.476, 7.135, 16.032], [0.398, 7.135, 16.032], [5.022, 2.511, 16.071], [1.944, 2.511, 16.071], [3.479, 8.277, 17.452], [0.4, 8.277, 17.453], [5.022, 3.657, 17.504], [1.943, 3.657, 17.505], [0.402, 1.631, 17.826], [3.481, 1.631, 17.828], [1.941, 6.246, 17.828], [5.019, 6.246, 17.828], [5.018, 8.846, 18.158], [1.94, 8.846, 18.158], [0.403, 4.224, 18.216], [3.481, 4.225, 18.215]]}, "structure_relaxed_in_r2scan": {"lattice_angstrom": [[6.157, 0.0, 0.0], [0.0, 9.236, 0.0], [1.941, -0.457, 32.78]], "species": ["B", "B", "B", "B", "Hf", "Hf", "Hf", "Hf", "B", "B", "B", "B", "B", "B", "B", "B", "Hf", "Hf", "Hf", "Hf", "B", "B", "B", "B", "C", "C", "Si", "Si", "Si", "Si", "Si", "Si", "C", "C", "C", "C", "C", "C", "Si", "Si", "Si", "Si", "Si", "Si", "C", "C", "C", "C", "C", "C", "Si", "Si", "Si", "Si", "Si", "Si", "C", "C", "C", "C", "C", "C", "Si", "Si", "Si", "Si", "Si", "Si", "C", "C", "C", "C", "C", "C", "Si", "Si", "Si", "Si", "Si", "Si", "C", "C", "C", "C", "C", "C", "Si", "Si", "Si", "Si", "Si", "Si", "C", "C", "C", "C", "C", "C", "Si", "Si", "Si", "Si", "Si", "Si", "C", "C", "C", "C", "C", "C", "Si", "Si", "Si", "Si", "Si", "Si", "C", "C", "C", "C", "C", "C", "Si", "Si", "Si", "Si", "Si", "Si", "B", "B", "B", "B", "Hf", "Hf", "Hf", "Hf", "B", "B", "B", "B", "B", "B", "B", "B", "Hf", "Hf", "Hf", "Hf", "B", "B", "B", "B", "B", "B", "B", "B", "Hf", "Hf", "Hf", "Hf", "B", "B", "B", "B", "B", "B", "B", "B", "Hf", "Hf", "Hf", "Hf", "B", "B", "B", "B"], "cartesian_positions_angstrom": [[6.158, 1.231, -13.153], [3.077, 1.231, -13.153], [4.618, 5.84, -13.084], [1.539, 5.84, -13.082], [1.539, 8.438, -12.815], [4.617, 8.435, -12.815], [6.16, 3.818, -12.735], [3.077, 3.818, -12.735], [4.618, 1.802, -12.454], [1.539, 1.801, -12.448], [6.156, 6.417, -12.387], [3.078, 6.417, -12.387], [3.079, 7.586, -11.008], [6.157, 7.586, -11.007], [4.618, 2.936, -10.992], [1.539, 2.943, -10.948], [3.077, 0.961, -10.699], [0.002, 0.961, -10.699], [4.618, 5.583, -10.544], [1.539, 5.581, -10.542], [4.618, 8.168, -10.36], [1.539, 8.163, -10.358], [-0.003, 3.407, -10.236], [3.08, 3.407, -10.236], [1.539, 0.02, -9.203], [4.617, 0.025, -9.202], [3.077, 6.104, -8.189], [0.002, 6.104, -8.189], [5.797, 3.149, -8.165], [3.437, 3.149, -8.165], [3.076, 0.013, -8.1], [6.158, 0.013, -8.1], [3.08, 7.673, -7.098], [-0.002, 7.673, -7.098], [6.159, 1.572, -7.086], [3.076, 1.572, -7.086], [3.077, 4.623, -7.04], [6.158, 4.623, -7.04], [1.539, 1.577, -6.009], [4.618, 7.681, -6.0], [1.539, 7.68, -5.999], [1.539, 4.606, -5.989], [4.618, 1.553, -5.985], [4.618, 4.632, -5.961], [1.539, 3.081, -4.886], [1.539, 6.153, -4.896], [1.539, 0.007, -4.917], [4.618, 3.081, -4.886], [4.618, 6.167, -4.883], [4.618, -0.003, -4.906], [3.079, 0.0, -3.81], [3.079, 3.079, -3.81], [3.079, 6.157, -3.81], [6.157, 0.0, -3.81], [6.157, 3.079, -3.81], [6.157, 6.157, -3.81], [3.079, 1.539, -2.721], [3.079, 4.618, -2.721], [3.079, 7.696, -2.721], [6.157, 1.539, -2.721], [6.157, 4.618, -2.721], [6.157, 7.696, -2.721], [4.618, 7.696, -1.633], [4.618, 1.539, -1.633], [4.618, 4.618, -1.633], [1.539, 7.696, -1.633], [1.539, 1.539, -1.633], [1.539, 4.618, -1.633], [4.618, 0.0, -0.544], [4.618, 3.079, -0.544], [4.618, 6.157, -0.544], [1.539, 0.0, -0.544], [1.539, 3.079, -0.544], [1.539, 6.157, -0.544], [0.0, 6.157, 0.544], [0.0, 0.0, 0.544], [0.0, 3.079, 0.544], [3.079, 6.157, 0.544], [3.079, 0.0, 0.544], [3.079, 3.079, 0.544], [0.0, 7.696, 1.633], [0.0, 1.539, 1.633], [0.0, 4.618, 1.633], [3.079, 7.696, 1.633], [3.079, 1.539, 1.633], [3.079, 4.618, 1.633], [1.539, 4.618, 2.721], [1.539, 7.696, 2.721], [1.539, 1.539, 2.721], [4.618, 4.618, 2.721], [4.618, 7.696, 2.721], [4.618, 1.539, 2.721], [1.539, 6.157, 3.81], [1.539, 0.0, 3.81], [1.539, 3.079, 3.81], [4.618, 6.157, 3.81], [4.618, 0.0, 3.81], [4.618, 3.079, 3.81], [3.077, 3.092, 4.907], [3.082, 6.143, 4.898], [3.078, 0.002, 4.883], [6.155, 3.092, 4.907], [6.16, 6.143, 4.898], [6.157, 0.002, 4.883], [3.121, 7.689, 5.948], [0.043, 7.689, 5.948], [3.047, 1.546, 5.976], [6.126, 1.546, 5.976], [6.149, 4.622, 6.044], [3.07, 4.622, 6.044], [4.673, 7.698, 7.012], [1.594, 7.697, 7.012], [4.577, 1.541, 7.054], [1.499, 1.541, 7.054], [4.606, 4.612, 7.161], [1.528, 4.612, 7.161], [1.599, 9.209, 8.08], [4.677, 9.21, 8.081], [4.449, 3.043, 8.23], [1.37, 3.043, 8.23], [4.723, 6.225, 8.188], [1.645, 6.224, 8.189], [3.153, -0.029, 9.154], [0.074, -0.032, 9.154], [0.14, 6.439, 9.277], [3.219, 6.436, 9.278], [5.928, 2.76, 9.342], [2.849, 2.758, 9.342], [3.356, 7.927, 10.858], [0.277, 7.925, 10.86], [5.098, 3.142, 11.197], [2.019, 3.142, 11.197], [5.018, 5.615, 11.498], [1.94, 5.616, 11.498], [0.361, 1.124, 11.506], [3.439, 1.124, 11.506], [1.856, 8.303, 11.689], [4.934, 8.304, 11.689], [0.462, 3.693, 11.83], [3.54, 3.692, 11.83], [1.918, 0.224, 13.204], [4.996, 0.224, 13.204], [3.495, 4.849, 13.262], [0.416, 4.849, 13.262], [0.367, 7.44, 13.512], [3.446, 7.442, 13.512], [1.971, 2.819, 13.593], [5.05, 2.819, 13.593], [1.945, 5.413, 13.944], [0.39, 0.785, 13.934], [3.469, 0.786, 13.933], [5.024, 5.413, 13.944], [1.94, 6.571, 15.355], [5.018, 6.571, 15.355], [3.481, 1.933, 15.381], [0.402, 1.934, 15.381], [5.015, -0.098, 15.698], [1.936, -0.098, 15.698], [0.406, 4.535, 15.745], [3.485, 4.536, 15.744], [3.477, 7.133, 16.06], [0.399, 7.132, 16.06], [5.021, 2.51, 16.08], [1.943, 2.51, 16.08], [3.479, 8.282, 17.486], [0.4, 8.283, 17.485], [5.021, 3.657, 17.527], [1.942, 3.657, 17.527], [0.401, 1.634, 17.856], [3.48, 1.633, 17.856], [1.941, 6.247, 17.859], [5.02, 6.247, 17.859], [5.018, 8.847, 18.188], [1.94, 8.847, 18.188], [0.402, 4.223, 18.229], [3.481, 4.224, 18.228]]}}], "notes_on_the_results": {"notes": ["the search could add or remove atoms at the chemical potentials given, as if from a reservoir, and the interface energy includes what that gained; had the two crystals been their only source, with pure elements left over, the same cells would give 3.11 J/m², or less if those elements reacted in turn"]}, "run_times": ["structure search with the learned potential PET-MAD, 6 runs (128 to 266 atoms): 364 to 1,008 s each on 16 vCPUs (AMD EPYC, Intel Xeon).", "r²SCAN relaxation in our DFT code (176 atoms): 95 s on 16 vCPUs (Intel Xeon).", "r²SCAN single point in our DFT code (176 atoms): 694 s on 16 vCPUs (Intel Xeon)."]}